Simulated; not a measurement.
{"formula": "ZnTa2O6", "space_group": "P4_2/mnm", "property": "pair of antisites", "of": {"defect": "Ta and Zn on each other's sites", "charge": 0}, "method": {"name": "r²SCAN supercell, relaxed in a fixed cell", "program": "dft", "known_error": "It wasn't checked against measurement; in our tests larger cells changed it by up to 0.52 eV, and may change it by more where the two atoms aren't neighbours or leave their sites."}, "notes": ["Two nearby atoms of unlike elements, from among Ta and Zn, were exchanged in a supercell of 90 atoms that repeats every 10.3 Å, and all atoms were relaxed in the fixed cell.", "Only the neutral defect was calculated, though in a crystal with a gap a charged one may cost less.", "The values leave out spin–orbit coupling.", "The remaining notes are on the crystal's structure and ground state.", "In a wide-gap oxide of Ti, V, Nb, Ta, Mo or W, the gap in r²SCAN is typically 0 to 15% below the measured edge of absorption, by our tests."], "values": {"energy_to_exchange_two_nearby_atoms_eV": 0.83}, "structure": {"cell": {"a": 4.739, "c": 9.188}, "sites": [["Zn", "2a", 0, 0, 0], ["Ta", "4e", 0, 0, 0.332], ["O", "4f", 0.3109, 0.3109, 0], ["O", "8j", 0.2957, 0.2957, 0.323]], "relaxed_in": "r²SCAN", "starting_structure": "a calculated one from the Materials Cloud three-dimensional crystals database, as copied in the data set Massive Atomic Diversity"}, "ground_state": {"method": "r²SCAN", "program": "dft", "energy_above_hull_meV_per_atom": 7, "magnetic_order": "none"}, "notes_on_the_results": {"notes": ["The pair is Ta–Zn (3.05 Å), whose exchange takes 0.83 eV.", "The mean distance to the atoms that were nearest to each site goes from 1.99 to 2.11 Å with Zn on Ta's site (6 O, which end at 2.00 to 2.22 Å) and from 2.11 to 1.99 Å with Ta on Zn's site (6 O, which end at 1.89 to 2.07 Å).", "The crystal's gap in r²SCAN is 3.45 eV, and the swap leaves no level deep in it, and no free electrons or holes.", "A learned potential (PET-OMat) gave DFT its first guess, and found no other low minimum by pushing the atoms around this pair, leaving aside any in which it goes back.", "The remaining notes are on the crystal's structure and ground state.", "The crystal lies 7 meV per atom above another structure of this formula, a measured one (COD 2002311) in space group Pbcn."]}, "run_times": {"this_property": ["The learned potential PET-OMat, relaxations of a supercell with an antisite pair (90 atoms, 1 defect position): 62 s on 16 vCPUs (Intel Xeon).", "r²SCAN relaxation in a fixed cell, 2 runs (90 atoms, 8 k-points): 47 s (5 steps) and 62 s (6 steps) on 16 vCPUs (AMD EPYC).", "r²SCAN single point, 3 runs (90 atoms): from 53 s (8 k-points, spin-polarised) to 66 s (18 k-points) on 16 vCPUs (AMD EPYC), summing to 3.0 min.", "r²SCAN single point, 2 runs (18 atoms): 12 s (40 k-points) and 18 s (90 k-points) on 4 vCPUs (AMD EPYC).", "Together these used 96 vCPU-minutes.", "Its runs, timed or not, include those on the perfect crystal."]}}